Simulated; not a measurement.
{"material": "amorphous Si oxynitride with 38% N", "nominal_atomic_percent": {"N": 23.82, "O": 38.87, "Si": 37.3}, "how_its_cells_were_made": "The learned potential PET-MAD-S 1.6 cooled 6 melts of about 100 atoms (starting temperature 3600 to 4400 K) at 80 to 98 K/ps, with its pressure corrected to DFT's, to 45% of their starting temperature, and then to 300 K in a few ps. VASP, in r²SCAN+rVV10 without spin, then relaxed each glass's atoms and volume at 0 K. Springs kept the hot anions from pairing. So fast a quench leaves more disorder than a real glass has, and the composition may really crystallise or unmix.", "cell": "Number 2 of 6. One cell's values scatter about the glass's.", "atoms_in_the_cell": {"N": 24, "O": 38, "Si": 37}, "structure": {"method": "A learned potential's quench, last relaxed in r²SCAN+rVV10 by our DFT code.", "cubic_cell_side_angstrom": 10.513, "positions_angstrom": {"N": [[7.99, 8.23, 3.15], [8.15, 7.54, 8.55], [3.51, 0.82, 2.57], [9.99, 4.05, 1.17], [1.95, 10.02, 0.55], [4.1, 8.66, 1.74], [1.18, 5.33, 4.69], [2.04, 4.81, 10.36], [7.27, 4.43, 1.84], [3.61, 6.92, 5.8], [10.45, 8.57, 1.7], [1.59, 0.16, 5.57], [7.07, 1.24, 6.81], [5.77, 2.56, 3.14], [5.33, 8.12, 4.17], [4.3, 9.69, 9.68], [3.23, 2.04, 10.13], [7.55, 9.52, 5.19], [2.03, 0.64, 8.43], [4.38, 0.1, 7.15], [8.47, 6.75, 0.9], [7.74, 5.08, 7.6], [9.11, 7.01, 5.67], [6.48, 5.51, 10.01]], "O": [[5.07, 0.64, 4.84], [9.05, 2.7, 7.87], [7.31, 1.77, 1.05], [1.37, 7.8, 5.14], [9.73, 4.53, 6.1], [0.65, 2.69, 9.6], [6.22, 8.03, 10.47], [6.64, 2.97, 8.91], [10.14, 4.89, 8.89], [4.95, 4.8, 7.97], [8.24, 0.81, 9.39], [2.86, 2.96, 4.14], [2.33, 8.85, 7.37], [9.31, 5.52, 3.4], [6.8, 9.63, 8.41], [2.63, 3.35, 7.91], [3.86, 6.95, 10.23], [3.25, 4.53, 5.91], [1.26, 7.49, 10.1], [9.83, 1.22, 1.09], [4.81, 8.07, 7.5], [3.14, 6.62, 3.27], [2.04, 9.31, 3.27], [9.1, 9.93, 7.24], [6.55, 6.88, 6.2], [4.86, 2.67, 6.55], [9.44, 1.19, 5.39], [6.13, 10.32, 2.76], [9.94, 9.32, 9.56], [4.58, 4.14, 0.83], [0.7, 1.8, 3.33], [1.01, 2.79, 5.82], [5.41, 6.35, 2.01], [2.15, 3.11, 1.73], [8.69, 2.61, 3.06], [2.53, 6.35, 8.17], [8.09, 9.64, 0.87], [10.09, 9.36, 4.43]], "Si": [[5.4, 1.19, 6.3], [3.13, 3.54, 0.49], [0.39, 4.19, 10.18], [4.64, 8.32, 0.17], [0.57, 8.86, 0.23], [8.55, 9.28, 8.63], [6.44, 4.58, 8.61], [8.84, 8.33, 1.66], [2.39, 6.4, 9.81], [7.16, 2.8, 2.36], [5.88, 5.09, 1.08], [6.67, 9.16, 3.73], [1.99, 3.9, 5.14], [2.6, 10.42, 7.03], [8.8, 8.4, 4.66], [9.94, 5.63, 4.92], [8.77, 5.27, 1.83], [8.37, 0.69, 0.53], [0.48, 1.43, 5.13], [2.87, 9.82, 2.0], [7.95, 6.7, 7.03], [3.19, 7.5, 7.31], [4.49, 7.4, 2.82], [5.18, 7.5, 5.73], [2.42, 2.07, 2.9], [8.27, 0.24, 6.09], [2.96, 0.29, 9.91], [7.4, 6.94, 10.06], [2.04, 2.25, 8.9], [7.69, 1.92, 8.27], [9.95, 2.52, 2.06], [9.24, 4.28, 7.63], [2.35, 6.6, 4.67], [5.16, 1.06, 3.26], [3.97, 3.83, 7.14], [1.17, 9.28, 4.59], [5.22, 9.59, 8.25]]}}, "density": {"method": "The volume that VASP's r²SCAN+rVV10 gave after the learned potential's quench.", "known_error": "It was 4% from the measured density (root mean square) in 45 oxide glasses and dense films.", "g_per_cm3": 2.83}, "thermal_conductivity": {"method": "Calculated by the harmonic theory of Allen and Feldman, in r²SCAN+rVV10 without spin, by our plane-wave PAW DFT code. That relaxed the cell's atoms again at its volume, to 0.003 eV/Å, and found its force constants by perturbation theory, at 500 eV and Γ. They were interpolated to 4×4×4 wavevectors, with the long-ranged forces of the Born charges. A mode's diffusivity sums its couplings to the others by the heat flux, and we gave that sum's delta function a Gaussian's standard deviation of 1.7 meV, which is four spacings of the lower half of the modes. The modes have Bose–Einstein statistics, and the structure is frozen at every temperature. Anharmonicity, the long free paths of sound waves, any electrons' heat and a film's interfaces are left out.", "known_error": "It usually reads low, and it failed its check on films. For about 55 bulk oxide glasses at room temperature, it gave a median 0.8 of the measured value, and 0.65 to 1.1 for eight in ten. About a quarter of those were measured as diffusivities, which we multiplied by our own heat capacities. For 19 oxide and nitride films the median was 0.8 too, but that range was 0.5 to 1.6, and it predicted the changes between one laboratory's films no better than assuming none. In–Zn and In–Ga–Zn oxides read 0.45 to 0.75, and no oxide of Hf or Zr could be checked. Other temperatures are nearly unchecked, and the cold values can be much lower still, as Si₃N₄'s was at 100 K.", "cautions": ["Some of these results are doubtful; see the notes after them."], "at_300_k_w_per_m_k": 1.2, "along_x_y_and_z_at_300_k_w_per_m_k": [1.16, 1.24, 1.21], "by_temperature_w_per_m_k": {"100 K": 0.47, "150 K": 0.739, "200 K": 0.94, "250 K": 1.09, "300 K": 1.2, "400 K": 1.36, "500 K": 1.46, "600 K": 1.52}, "notes_on_the_results": {"cautions": ["In this cell, halving or doubling the Gaussian changes the value at 100 K by 10%."]}}, "dielectric_response": {"method": "Perturbation theory in r²SCAN+rVV10 by our DFT code, on a shifted 2×2×2 mesh, with the ions' part from the harmonic modes at Γ. One soft mode can dominate that part in a cell.", "known_error": "These weren't themselves checked against measurements. In 356 oxide cells both constants were a median 2% above those of a method in VASP, whose static constant erred by about 25% against measured oxides. That one was 1.6 to 1.8 times too high for five of nine films with much La or Zr, and only 0.4 to 0.6 of the four highest measured constants, those of Nb₂O₅, SrTa₂O₆, LaLuO₃ and a bismuth borate.", "electronic_dielectric_constant": 3.05, "static_dielectric_constant": 6.43, "mean_born_charges_e": {"N": -2.17, "O": -1.86, "Si": 3.32}}, "run_times": ["r²SCAN+rVV10 relaxation, perturbation theory with a field and Allen–Feldman sums in our DFT code (99 atoms): 329 s on 16 vCPUs (AMD EPYC)."]}